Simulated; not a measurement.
{"series": "Capture at the levels of N_O–v_Ga in β-Ga₂O₃", "what_changes": "the charge", "about": "These values are gathered from the members' own records, and the series may have further members that aren't given here. A pair of members is compared in the methods that have both. The methods disagree on it if two put it in opposite orders, each by more than any stated margin, and it's otherwise too close to tell if one is within that margin. Signs are counted likewise. A percentage is null where the mean size is within the margin. Agreement between methods doesn't show that they're right.", "quantities": [{"quantity": "the level above the valence band, in eV", "methods_and_checks": ["DFT, in supercells of 120 to 224 sites, with the screened hybrid HSE06, r²SCAN with 1/ε∞ of exact exchange (DD-r²SCAN), the middle-range hybrid HISS and plain r²SCAN. Each has its own band edges and its own curves, along the line between the two charges' minima. A small v is a vacancy. HSE06's levels passed their lab check, missing 55 measured ones, mostly in Si, Ge and GaN, by 0.13 eV on average (10% of the gap), while HISS's and r²SCAN's failed it. HSE06's differences within a host missed by 0.14 eV, nearly their own mean size, its only three in oxides were about 0.4 eV too shallow, and no gate oxide or silicon nitride was checked."], "members": [{"member": "(0/-1)", "note": "It lies on site 1 of Ga's 2 kinds (4 O at a mean 1.84 Å in the crystal) and site 3 of O's 3 kinds (3 Ga at a mean 1.87 Å in the crystal). 0 is never the stable charge. -1 is never the stable charge.", "HSE06": 2.92, "DD-r²SCAN": 3.73, "HISS": 3.63, "r²SCAN": 2.02}, {"member": "(-2/-3)", "note": "It lies on site 1 of Ga's 2 kinds (4 O at a mean 1.84 Å in the crystal) and site 3 of O's 3 kinds (3 Ga at a mean 1.87 Å in the crystal). -2 is never the stable charge. Its own record has further notes.", "HSE06": 2.97, "DD-r²SCAN": 3.39, "HISS": 3.45, "r²SCAN": 1.9}], "agreement": {"margin": 0.03, "all methods": {"on_each_member's_sign": {"disagree": 0}, "on_each_pair's_order": {"agree": 0}}, "DD-r²SCAN against HSE06": {"on_each_member's_sign": {"disagree": 0}, "on_each_pair's_order": {"agree": 0}, "mean_difference": 0.615, "mean_absolute_difference_as_percent_of_the_mean_size": 20.9, "mean_absolute_difference_in_changes_between_members_as_percent_of_their_mean_size": 780.0}, "HISS against HSE06": {"on_each_member's_sign": {"disagree": 0}, "on_each_pair's_order": {"agree": 0}, "mean_difference": 0.595, "mean_absolute_difference_as_percent_of_the_mean_size": 20.2, "mean_absolute_difference_in_changes_between_members_as_percent_of_their_mean_size": 460.0}, "r²SCAN against HSE06": {"on_each_member's_sign": {"disagree": 0}, "on_each_pair's_order": {"agree": 0}, "mean_difference": -0.985, "mean_absolute_difference_as_percent_of_the_mean_size": 33.4, "mean_absolute_difference_in_changes_between_members_as_percent_of_their_mean_size": 340.0}}}, {"quantity": "the mean of the two charges' relaxation energies, in eV", "methods_and_checks": ["DFT, in supercells of 120 to 224 sites, with the screened hybrid HSE06, r²SCAN with 1/ε∞ of exact exchange (DD-r²SCAN), the middle-range hybrid HISS and plain r²SCAN. Each has its own band edges and its own curves, along the line between the two charges' minima. A small v is a vacancy. These missed their lab check: 20 in HSE06, mostly in GaN, were too large by 0.17 eV on average (53% of their mean), as an offset and not a factor, though changes within a host were good to 28%."], "members": [{"member": "(0/-1)", "note": "It lies on site 1 of Ga's 2 kinds (4 O at a mean 1.84 Å in the crystal) and site 3 of O's 3 kinds (3 Ga at a mean 1.87 Å in the crystal). 0 is never the stable charge. -1 is never the stable charge.", "HSE06": 1.6, "DD-r²SCAN": 1.73, "HISS": 1.79, "r²SCAN": 1.44}, {"member": "(-2/-3)", "note": "It lies on site 1 of Ga's 2 kinds (4 O at a mean 1.84 Å in the crystal) and site 3 of O's 3 kinds (3 Ga at a mean 1.87 Å in the crystal). -2 is never the stable charge. Its own record has further notes. HSE06's, DD-r²SCAN's, HISS's and r²SCAN's rest on an extended curve.", "DD-r²SCAN": 3.44, "HISS": 3.72}]}, {"quantity": "the classical barrier to capturing an electron, in eV, where the level is in the gap and the curves give one under 2.5", "methods_and_checks": ["DFT, in supercells of 120 to 224 sites, with the screened hybrid HSE06, r²SCAN with 1/ε∞ of exact exchange (DD-r²SCAN), the middle-range hybrid HISS and plain r²SCAN. Each has its own band edges and its own curves, along the line between the two charges' minima. A small v is a vacancy. These missed their lab check: half of 16 in HSE06 were 0.12 to 2.3 eV where the measured activation energy is under 0.09, so a high one doesn't show that the real capture is slow."], "members": [{"member": "(0/-1)", "note": "It lies on site 1 of Ga's 2 kinds (4 O at a mean 1.84 Å in the crystal) and site 3 of O's 3 kinds (3 Ga at a mean 1.87 Å in the crystal). 0 is never the stable charge. -1 is never the stable charge.", "HSE06": 0.02, "DD-r²SCAN": 0.0, "HISS": 0.0, "r²SCAN": 0.05}, {"member": "(-2/-3)", "note": "It lies on site 1 of Ga's 2 kinds (4 O at a mean 1.84 Å in the crystal) and site 3 of O's 3 kinds (3 Ga at a mean 1.87 Å in the crystal). -2 is never the stable charge. Its own record has further notes. HSE06's rests on an extended curve."}]}, {"quantity": "the classical barrier to capturing a hole, in eV, where the level is in the gap and the curves give one under 2.5", "methods_and_checks": ["DFT, in supercells of 120 to 224 sites, with the screened hybrid HSE06, r²SCAN with 1/ε∞ of exact exchange (DD-r²SCAN), the middle-range hybrid HISS and plain r²SCAN. Each has its own band edges and its own curves, along the line between the two charges' minima. A small v is a vacancy. These missed their lab check: half of 16 in HSE06 were 0.12 to 2.3 eV where the measured activation energy is under 0.09, so a high one doesn't show that the real capture is slow."], "members": [{"member": "(0/-1)", "note": "It lies on site 1 of Ga's 2 kinds (4 O at a mean 1.84 Å in the crystal) and site 3 of O's 3 kinds (3 Ga at a mean 1.87 Å in the crystal). 0 is never the stable charge. -1 is never the stable charge. HSE06's, DD-r²SCAN's, HISS's and r²SCAN's rest on an extended curve."}, {"member": "(-2/-3)", "note": "It lies on site 1 of Ga's 2 kinds (4 O at a mean 1.84 Å in the crystal) and site 3 of O's 3 kinds (3 Ga at a mean 1.87 Å in the crystal). -2 is never the stable charge. Its own record has further notes. HSE06's is not found, as the level stops moving."}]}]}